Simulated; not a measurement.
{"formula": "Mo2S3", "space_group": "P2_1/m", "property": "electron–phonon coupling and superconductivity", "method": {"name": "An attempt at harmonic phonons and their coupling to the electrons by linear response in r²SCAN, without spin–orbit coupling", "program": "dft", "known_error": "In our tests, several metals that have been made had an imaginary phonon in PBEsol, and of the 48 that didn't, three had one in r²SCAN."}, "notes": ["The run wasn't on the structure given, but on the one to which it relaxes again in r²SCAN without moments."], "caution": "The crystal's structure or ground state is in some doubt; see the notes after the results.", "values": {"electron_phonon_coupling_lambda": null, "superconducting_temperature_K": null}, "structure": {"cell": {"a": 6.138, "b": 3.208, "c": 8.693, "beta": 102.66}, "sites": [["Mo", "2e", 0.1072, 0.25, 0.1233], ["Mo", "2e", 0.3147, 0.25, 0.511], ["S", "2e", 0.5043, 0.25, 0.3043], ["S", "2e", 0.7266, 0.25, 0.0142], ["S", "2e", 0.9706, 0.25, 0.6578]], "relaxed_in": "r²SCAN", "starting_structure": "a measured one from the Crystallography Open Database"}, "ground_state": {"method": "r²SCAN", "program": "dft", "energy_above_hull_meV_per_atom": 63, "magnetic_order": "ferromagnetic", "kind_of_order_is_decided_in_this_method": false}, "notes_on_the_results": {"notes": ["No value is given. The ground state has moments, which a run in PBEsol didn't keep, and this calculation is of the crystal without them.", "In r²SCAN it has an imaginary harmonic phonon, of 17.1i meV at q = (0.5, 0.5, −0.5) in the reciprocal axes of the cell that is given. The crystal may distort, or be held by its atoms' own motion, or the functional may be wrong. Over the two modes of that frequency, Mo has 73% of the atoms' mean square displacement and S 27%. That displacement is 72% along b and 28% in the plane of a and c. Of the mean square motion between Mo and its nearest neighbours (S), 5% is along the bonds and the rest across them. The run stops at the first phonon past about 2.5i meV, so any that it hadn't reached may be more strongly imaginary.", "The remaining notes are on the crystal's structure and ground state.", "The magnetic order is undecided, since the lowest states are too close to rank with confidence. DFT often gives a metal weak moments that the real one lacks, so this one's may not be real."]}, "run_times": {"this_property": ["r²SCAN single point (10 atoms, 60 k-points): 8 s on 4 vCPUs (AMD EPYC).", "r²SCAN single point (10 atoms, 528 k-points): 10 s on 16 vCPUs (AMD EPYC).", "r²SCAN relaxation (10 atoms, 240 k-points, 9 steps): 14 s on 16 vCPUs (AMD EPYC).", "r²SCAN DFPT electron–phonon coupling with its ground state, Boltzmann resistivity and Eliashberg equations, stopped early after an imaginary phonon (10 atoms, 216 k-points, 8-point q-mesh): 23 min on 60 vCPUs (AMD EPYC).", "Together these used 23 vCPU-hours."]}}